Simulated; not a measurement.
{"formula": "Mg2SiO4", "space_group": "Pnma", "property": "point defect", "of": {"defect": "interstitial Si"}, "method": {"name": "HSE06 supercell at one k-point, with the atoms held where r²SCAN left them after a search in PBEsol, and corrected for its size", "program": "VASP 6.6.1, with our DFT code for the band gap and the permittivities, and pydefect 0.10.1 for the correction", "known_error": "This sort of defect wasn't checked systematically, but donors' levels deeper than 0.1 eV were 0.3 eV from measured ones on average, and anion vacancies' 0.5 eV."}, "notes": ["Charges from +4 to 0 were calculated, in a supercell of 112 atoms whose images lie 11.2 Å apart. There, at one mean-value k-point, away from Γ, VASP relaxed 19 defect structures with PBEsol, and then, with r²SCAN, the best at each charge that the defect held. A relaxation stops, often at its first step in the second functional, once it is predicted to gain under 4 meV more in the first or 8 meV in the second, and that gain is counted. One that runs out of steps may have up to 50 meV left. The size correction (after Kumagai and Oba) uses a static permittivity of 6.7 to 7.2 by axis.", "Each charge's spin was chosen in PBEsol, at a k-point that splits degenerate levels, so a higher one may be the true one. Only its likeliest places were calculated, so a lower one may have been missed. Only the nearest neighbours are listed, so longer bonds may be left out.", "The remaining notes are on the crystal's structure and ground state.", "The gap in r²SCAN is typically 20 to 30% too narrow, by our tests."], "caution": "Some of these results are doubtful; see the notes after them.", "structure": {"cell": {"a": 10.184, "b": 5.974, "c": 4.752}, "sites": [["Mg", "4a", 0, 0, 0], ["Mg", "4c", 0.2232, 0.25, 0.4913], ["Si", "4c", 0.4062, 0.25, 0.9259], ["O", "4c", 0.0535, 0.25, 0.7221], ["O", "4c", 0.4085, 0.25, 0.2659], ["O", "8d", 0.163, 0.5326, 0.2764]], "relaxed_in": "r²SCAN", "starting_structure": "a measured one from the Crystallography Open Database"}, "values": {"host_band_gap_eV": 6.7, "stable_charges": [4, 2, 1, 0], "further_charges_may_be_stable": true, "transition_levels": [{"charges": "+4/+2", "above_valence_band_eV": 3.04, "below_conduction_band_eV": 3.66}, {"charges": "+2/+1", "above_valence_band_eV": 4.84, "below_conduction_band_eV": 1.86}, {"charges": "+1/0", "above_valence_band_eV": 4.96, "below_conduction_band_eV": 1.73}]}, "ground_state": {"method": "r²SCAN", "program": "our DFT code", "energy_above_hull_meV_per_atom": 0, "magnetic_order": "none"}, "notes_on_the_results": {"notes": ["VASP then ran HSE06 on five of the defect's structures and on the perfect cell, with the atoms held. Those are the states that were stable in r²SCAN or might become so, and the hybrid hasn't tested any other charge. The valence-band top is the perfect cell's highest level, moved by r²SCAN's step from its k-point to the true top, and the gap of 6.7 eV is HSE06's by our DFT code.", "As the Fermi level rises through the gap, the defect's charge goes from +4 to +2, then +1, then 0. (+4/+2) lies 3.04 eV above the valence-band top and 3.66 eV below the conduction-band bottom. It takes more than one electron at once, but there the charge +3 lies 0.05 eV higher, so near that a negative U isn't shown. (+2/+1) lies 4.84 eV above the valence-band top and 1.86 eV below the conduction-band bottom. (+1/0) lies 4.96 eV above the valence-band top and 1.73 eV below the conduction-band bottom. No negative state was found to be stable in the gap.", "Counting from the valence-band top, the study from r²SCAN's energies, in the same gap, has (+4/+3) at 3.01 eV; (+3/+2) at 3.09 eV; (+2/+1) at 4.79 eV; (+1/0) at 5.00 eV.", "At a charge of +2, it has 4 O at 1.79 to 1.92 Å, and one Mg atom has moved 1.3 Å away from it. At a charge of +1, with one unpaired electron and 52% of the atoms' spin on one Si, it has 3 O at 1.85 to 2.05 Å, and one Mg atom has moved 1.1 Å away from it. At a charge of 0, it has 2 O at 1.81 to 1.93 Å. At a charge of +4, it has 4 O at 1.63 to 1.66 Å, and one Mg atom has moved 1.6 Å away from it.", "No run was made at a negative charge, since the search stops where PBEsol shows no level of the defect's own for more electrons, so such a state isn't ruled out.", "The charge +1 is stable by only 0.06 eV, which is within this method's error, so it may not be stable at all. HSE06 often makes so wide a gap too narrow, by a few tenths of an eV or, in the widest, by over 2 eV, so levels may lie further from one edge or both than is given, and one just inside the true gap may be missed.", "The remaining notes are on the crystal's structure and ground state.", "Only estimates put some other structures of this formula higher, so one may still be lower. They rest partly on a stored DFT result in ABINIT's r²SCAN, shifted by a fit to the scale of our DFT code's r²SCAN, and partly on structures that a learned potential relaxed, and DFT didn't."]}, "run_times": {"this_property": ["Our DFT code, r²SCAN single point (28 atoms, 36 k-points): 11 s on 4 vCPUs (AMD EPYC).", "Our DFT code, HSE06 single point (28 atoms, 16 k-points): 35 s on 16 vCPUs (AMD EPYC).", "Our DFT code, r²SCAN single point with band energies (28 atoms, 90 k-points, bands at 4 k-points): 19 s on 4 vCPUs (AMD EPYC).", "Our DFT code, r²SCAN DFPT Γ-point phonons, permittivity and Born charges with their ground state (28 atoms, 36 k-points, further k-points of its own for the field's response): 73 s on 16 vCPUs (Intel Xeon).", "pydefect, finite-size charge corrections, 22 runs: 2 to 3 s each on 4 vCPUs (AMD EPYC), summing to 58 s.", "Its runs, timed or not, include those on the perfect crystal, and the semilocal search for the defect's structures."]}}